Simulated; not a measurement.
{"formula": "C17H12Cl2N2O2S2", "space_group": "P-1", "property": "relaxed structure and formation energy", "method": {"name": "r²SCAN+rVV10", "program": "dft", "known_error": "On molecular and organic crystals with hydrogen in our tests, none with a Hubbard U, it put 14 formation energies 0.1 eV per atom below their measured enthalpies, and made volumes 5% too small, on average. Its competing phases and elements may have used any of our builds. Put on one zero, their energies agreed within 0.13 meV per atom in nine of ten, but about one magnetic run in fifty ended in another state."}, "notes": ["The hull is built from a list of measured and predicted phases of these elements, in the same method. Most of those were relaxed by a learned potential and then loosely by DFT, which in a few left the potential's cell as it was.", "The formation energy leaves out zero-point energy, which matters with so much hydrogen.", "The cohesive energy is relative to free atoms, and not to free molecules.", "An organic compound can lie far above the hull and still keep, since its bonds change only over high barriers.", "The groups are judged by their atoms' distances, and leave out bonds to metals.", "A label such as C1 counts that element's sites, in the structure's order.", "The formation energy is relative to graphite, H₂ molecules, O₂ molecules, N₂ molecules, orthorhombic S₈ and Cl₂ molecules.", "Our list of phases has no other structure of this formula, so none was compared.", "In a crystal of molecules, the gap in r²SCAN+rVV10 was typically 35 to 45% narrower than by G₀W₀ in our tests."], "structure": {"cell": {"a": 8.907, "b": 9.792, "c": 10.924, "alpha": 103.48, "beta": 111.48, "gamma": 99.26}, "sites": [["C", "2i", 0.0169, 0.2223, 0.1054], ["C", "2i", 0.0253, 0.6034, 0.7257], ["C", "2i", 0.0635, 0.3633, 0.195], ["C", "2i", 0.1153, 0.8834, 0.9052], ["C", "2i", 0.1561, 0.7071, 0.7323], ["C", "2i", 0.1773, 0.9472, 0.4213], ["C", "2i", 0.2021, 0.8493, 0.8232], ["C", "2i", 0.2209, 0.1087, 0.4395], ["C", "2i", 0.2819, 0.4452, 0.9574], ["C", "2i", 0.3065, 0.1962, 0.8824], ["C", "2i", 0.3227, 0.5781, 0.0579], ["C", "2i", 0.3452, 0.3323, 0.9947], ["C", "2i", 0.3402, 0.9604, 0.8334], ["C", "2i", 0.3623, 0.9841, 0.2862], ["C", "2i", 0.4268, 0.5996, 0.1955], ["C", "2i", 0.4462, 0.3506, 0.133], ["C", "2i", 0.4866, 0.4852, 0.2312], ["H", "2i", 0.0827, 0.1963, 0.041], ["H", "2i", 0.0488, 0.907, 0.4075], ["H", "2i", 0.1191, 0.1378, 0.367], ["H", "2i", 0.1646, 0.4469, 0.2021], ["H", "2i", 0.1536, 0.9913, 0.9789], ["H", "2i", 0.2044, 0.4273, 0.8493], ["H", "2i", 0.2226, 0.6791, 0.669], ["H", "2i", 0.2508, 0.1734, 0.5453], ["H", "2i", 0.2643, 0.9214, 0.5075], ["H", "2i", 0.2775, 0.668, 0.0303], ["H", "2i", 0.4606, 0.7042, 0.2735], ["H", "2i", 0.4928, 0.2627, 0.1635], ["O", "2i", 0.2217, 0.1729, 0.7606], ["O", "2i", 0.3779, 0.0954, 0.931], ["N", "2i", 0.4271, 0.9344, 0.764], ["N", "2i", 0.4464, 0.9495, 0.214], ["S", "2i", 0.1894, 0.8519, 0.263], ["S", "2i", 0.4059, 0.1553, 0.4063], ["Cl", "2i", 0.0285, 0.5752, 0.381], ["Cl", "2i", 0.3836, 0.488, 0.5973]], "relaxed_in": "r²SCAN+rVV10", "before_relaxation": {"source": "a measured one from the Crystallography Open Database", "space_group": "P-1", "cell": {"a": 8.96, "b": 9.944, "c": 11.128, "alpha": 104.17, "beta": 111.04, "gamma": 99.41}, "sites": [["C", "2i", 0.0067, 0.2183, 0.1011], ["C", "2i", 0.0282, 0.6091, 0.7282], ["C", "2i", 0.0555, 0.3566, 0.1906], ["C", "2i", 0.1231, 0.8858, 0.9073], ["C", "2i", 0.1577, 0.7112, 0.733], ["C", "2i", 0.18, 0.9502, 0.4221], ["C", "2i", 0.2055, 0.8512, 0.8235], ["C", "2i", 0.2209, 0.1093, 0.4374], ["C", "2i", 0.2801, 0.4402, 0.9551], ["C", "2i", 0.3067, 0.1944, 0.8797], ["C", "2i", 0.3173, 0.5712, 0.0545], ["C", "2i", 0.3432, 0.3298, 0.9907], ["C", "2i", 0.3436, 0.9616, 0.8317], ["C", "2i", 0.3625, 0.9841, 0.2875], ["C", "2i", 0.4183, 0.5932, 0.1897], ["C", "2i", 0.442, 0.3491, 0.1269], ["C", "2i", 0.4782, 0.4814, 0.2236], ["H", "2i", 0.0629, 0.194, 0.0445], ["H", "2i", 0.0669, 0.9168, 0.417], ["H", "2i", 0.1256, 0.1297, 0.3722], ["H", "2i", 0.1454, 0.4275, 0.1966], ["H", "2i", 0.1562, 0.9807, 0.9699], ["H", "2i", 0.2115, 0.4257, 0.8626], ["H", "2i", 0.2128, 0.6863, 0.6756], ["H", "2i", 0.2432, 0.1681, 0.531], ["H", "2i", 0.2607, 0.9336, 0.5013], ["H", "2i", 0.2735, 0.6462, 0.03], ["H", "2i", 0.446, 0.6835, 0.258], ["H", "2i", 0.4832, 0.2734, 0.1523], ["O", "2i", 0.2229, 0.1686, 0.7608], ["O", "2i", 0.3811, 0.097, 0.9281], ["N", "2i", 0.4285, 0.9337, 0.763], ["N", "2i", 0.4447, 0.9476, 0.2163], ["S", "2i", 0.1912, 0.8529, 0.2672], ["S", "2i", 0.4042, 0.1548, 0.4038], ["Cl", "2i", 0.0291, 0.5684, 0.3792], ["Cl", "2i", 0.3964, 0.4916, 0.6069]]}}, "values": {"formation_energy_eV_per_atom": -0.077, "energy_above_hull_meV_per_atom": 325, "cohesive_energy_eV_per_atom": 5.03, "band_gap_eV": 2.59, "gap_is_direct": false, "least_direct_gap_eV": 2.6, "density_g_per_cm3": 1.65, "volume_Å3_per_atom": 11.21, "magnetic_order": "none", "covalent_groups_of_non_metals_per_formula_unit": {"C17H12Cl2N2O2S2": 1}, "dimensions_of_bonding": 0, "is_polar": false, "nearest_neighbours_Å": {"C–H": 1.08, "C–O": 1.21, "C–N": 1.28, "C–C": 1.38, "C–Cl": 1.73, "C–S": 1.74}, "neighbours": {"C1, C3, C4, C5, C9, C11, C15 and C16": "1 H at 1.08 Å and 2 C at 1.38 to 1.40 Å (C–C–C 118 to 121°)", "C2 and C17": "2 C at 1.38 to 1.39 Å (122° apart) and 1 Cl at 1.73 to 1.74 Å", "C6 and C8": "2 H at 1.09 Å (109 to 110° apart), 1 C at 1.51 Å and 1 S at 1.81 to 1.82 Å (C–C–S 108 to 109°)", "C7 and C12": "3 C at 1.40 to 1.48 Å", "C10": "2 O at 1.21 and 1.36 Å and 1 C at 1.48 Å", "C13": "1 N at 1.28 Å, 1 O at 1.39 Å and 1 C at 1.46 Å", "C14": "1 N at 1.30 Å and 2 S at 1.74 and 1.75 Å", "H1, H2, H3, H4, H5, H6, H7, H8, H9, H10, H11 and H12": "1 C at 1.08 to 1.09 Å", "O1": "1 C at 1.21 Å", "O2": "2 C at 1.36 and 1.39 Å (116° apart)", "N1 and N2": "1 C at 1.28 to 1.30 Å and 1 N at 1.37 Å (C–N–N 112 to 116°)", "S1 and S2": "2 C at 1.74 to 1.82 Å (95° apart)", "Cl1 and Cl2": "1 C at 1.73 to 1.74 Å"}, "lowest_mixture_of_other_formulas": [{"formula": "C", "share_of_atoms": 0.46}, {"formula": "NH4Cl", "space_group": "P-43m", "share_of_atoms": 0.324, "formation_energy_eV_per_atom": -0.706, "structure_is_from": "the Materials Project"}, {"formula": "H2O", "space_group": "R-3", "share_of_atoms": 0.162, "formation_energy_eV_per_atom": -1.067, "structure_is_from": "the Materials Project"}, {"formula": "S", "share_of_atoms": 0.054}], "energy_above_that_mixture_meV_per_atom": 325}, "measured": ["Measured at 113 K: a = 8.960 Å, b = 9.944 Å, c = 11.128 Å, α = 104.17°, β = 111.04° and γ = 99.41° (Yin, Acta Crystallographica E, 2013; COD 2237795). The relaxed volume is 3.8% smaller. In the measured cell, the relaxed fractional coordinates put every atom but H within 0.12 Å of its measured place, and every H within 0.22 Å. A measured place of H is often rough, above all where it was found with X-rays, which hardly see H and put it too near the atom that it is bonded to."], "notes_on_the_results": {"notes": ["DFT reaches this structure both by itself and after a learned potential has taken the relaxation's first steps. No distortion of lower symmetry was looked for, except any that an order of spins or orbitals brings, so the crystal may be unstable against one.", "The strongest bonds, judged by their lengths, form separate C₁₇H₁₂O₂N₂S₂Cl₂ groups, and the shortest contact between those is H–H at 2.23 Å. Between atoms other than H it is C–O at 3.10 Å.", "No moments survive from a start with parallel spins.", "The band gap is indirect, from Γ to the zone-boundary point k = (0, 0.5, 0). The least direct gap lies at the zone-boundary point k = (0, 0.5, 0). Here k is in the reciprocal axes of the conventional cell."]}, "run_times": {"relaxation_and_ground_state": ["The learned potential PET-MAD, first guess at the structure, which DFT may not use (74 atoms): 37 s on 4 vCPUs (AMD EPYC).", "r²SCAN+rVV10 single point, 2 runs (74 atoms, 12 k-points, spin-polarised): 10 to 24 s each on 16 vCPUs.", "r²SCAN+rVV10 relaxation, 5 runs (74 atoms): from 12 s (18 k-points, 2 steps) to 54 s (12 k-points, 15 steps) on 16 vCPUs, summing to 2.2 min.", "r²SCAN+rVV10 single point with band energies, 2 runs (74 atoms, 18 k-points): 11 s (bands at 23 k-points) and 76 s (bands at 69 k-points) on 16 vCPUs.", "Together these used 70 vCPU-minutes."]}}